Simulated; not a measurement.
{"formula": "La2Au3Sb", "space_group": "Fmmm", "property": "Mössbauer parameters", "of": {"nucleus": "197Au"}, "method": {"name": "r²SCAN", "program": "dft", "known_error": "Those of linear gold(I) were 11 to 38% too small, and those of square-planar gold(III) up to 1.9 mm/s off, most of all where the measured one is near zero."}, "notes": ["Spin–orbit coupling is left out, which can move the gradients at and beside Au and Sb. In our tests it moved some heavy elements' by next to nothing, and Bi's in Bi₂Se₃ by over half.", "The line was fitted to shifts from −1.47 to +2.45 mm/s, so one outside that range may be further off."], "caution": "The crystal's structure or ground state is in some doubt; see the notes after the results.", "values": {"sites": {"Au1": {"isomer_shift_mm_per_s": null, "quadrupole_splitting_mm_per_s": 4.97, "Vzz_1e21_V_per_m2": 45.4, "asymmetry": 0.43, "Vzz_axis": "along a"}, "Au2": {"isomer_shift_mm_per_s": null, "quadrupole_splitting_mm_per_s": 4.84, "Vzz_1e21_V_per_m2": 44.4, "asymmetry": 0.41, "Vzz_axis": "along a"}}}, "structure": {"cell": {"a": 7.707, "b": 9.605, "c": 16.47}, "sites": [["La", "8f", 0.25, 0.25, 0.25], ["La", "8g", 0.2345, 0, 0], ["Au", "8i", 0, 0, 0.1657], ["Au", "16m", 0, 0.2489, 0.0832], ["Sb", "8i", 0, 0, 0.3351]], "relaxed_in": "r²SCAN", "starting_structure": "a calculated one from the Alexandria database"}, "ground_state": {"method": "r²SCAN", "program": "dft", "energy_above_hull_meV_per_atom": 36, "magnetic_order": "none"}, "notes_on_the_results": {"notes": ["The parameters are for atoms at rest. Velocities are for the γ ray of 77.3 keV. The splitting has the sign of eQVzz, for the ground level's tabulated quadrupole moment Q of +547 mb (Stone, IAEA, INDC(NDS)-0833, 2021). A site's number counts its element's sites in the structure's order.", "At Au1 the isomer shift comes out as +4.28 mm/s.", "At Au2 the isomer shift comes out as +4.23 mm/s.", "By Löwdin's projections in the DFT code, Au1's d orbitals hold 9.64 electrons, and dxy + dx²−y² − (dxz + dyz)/2 − dz² is −0.05, with z along the axis of Vzz; Au2's d orbitals hold 9.64 electrons, and dxy + dx²−y² − (dxz + dyz)/2 − dz² is −0.03, with z along the axis of Vzz. These counts move charge from anions to cations, so they compare only between sites with like neighbours, and to about 0.03 electron. A positive imbalance makes Vzz more positive, but uneven p orbitals, which aren't counted, often outweigh it.", "The isomer shift is against a source in Pt, from the density at the nucleus by a straight line that is fitted to the measured shifts of 12 sites. It misses those by nearly a fifth of their range, so the shift isn't given as a value.", "The remaining notes are on the crystal's structure and ground state.", "Learned potentials relaxed some other structures of this formula and put them higher, and DFT didn't calculate them, so one may still be lower."]}, "run_times": {"this_property": ["r²SCAN single point with electric field gradients (12 atoms, 720 k-points): 3.4 min on 4 vCPUs (Intel Xeon).", "r²SCAN single point with electric field gradients on a coarser k-mesh as a check (12 atoms, 297 k-points): 2.3 min on 4 vCPUs (Intel Xeon).", "r²SCAN single point (12 atoms, 297 k-points): 20 s on 16 vCPUs (AMD EPYC).", "Together these used 28 vCPU-minutes."]}}